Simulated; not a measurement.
{"formula": "Ca4Te2SeS", "space_group": "P2/m", "property": "relaxed structure and formation energy", "method": {"name": "r²SCAN+rVV10", "program": "dft", "known_error": "On compounds with a large volume per atom in our tests, it missed measured formation enthalpies by 0.06 eV per atom and volumes by 1.7% on average. Its competing phases and elements may have used any of our builds. Put on one zero, their energies agreed within 0.13 meV per atom in nine of ten, but about one magnetic run in fifty ended in another state."}, "notes": ["A learned potential took the relaxation's first steps, and DFT finished it. No distortion of lower symmetry was looked for, except any that an order of spins or orbitals brings, so the crystal may be unstable against one.", "The values with spin–orbit coupling rest on a further run, with no atom moved. All the others leave it out.", "The hull is built from a list of measured and predicted phases of these elements, in the same method. Most of those were relaxed by a learned potential and then loosely by DFT, which in a few left the potential's cell as it was.", "A label such as Ca1 counts that element's sites, in the structure's order.", "Our list of phases has no other structure of this formula, so none was compared.", "The gap in r²SCAN+rVV10 is typically 20 to 30% too narrow, by our tests.", "With spin–orbit coupling a gap in r²SCAN+rVV10 is usually too narrow, so it needn't be nearer the real one than the gap without."], "structure": {"cell": {"a": 7.418, "b": 4.283, "c": 7.459, "beta": 109.35}, "sites": [["Ca", "2m", 0.2477, 0, 0.7303], ["Ca", "2n", 0.2614, 0.5, 0.272], ["Te", "1a", 0, 0, 0], ["Te", "1e", 0.5, 0.5, 0], ["Se", "1f", 0, 0.5, 0.5], ["S", "1g", 0.5, 0, 0.5]], "relaxed_in": "r²SCAN+rVV10", "before_relaxation": {"source": "a calculated one from the Alexandria database", "space_group": "P2/m", "cell": {"a": 7.477, "b": 4.317, "c": 7.525, "beta": 109.33}, "sites": [["Ca", "2m", 0.248, 0, 0.7304], ["Ca", "2n", 0.2616, 0.5, 0.2721], ["Te", "1a", 0, 0, 0], ["Te", "1e", 0.5, 0.5, 0], ["Se", "1f", 0, 0.5, 0.5], ["S", "1g", 0.5, 0, 0.5]]}}, "values": {"formation_energy_eV_per_atom": -2.129, "energy_above_hull_meV_per_atom": 40, "cohesive_energy_eV_per_atom": 4.58, "band_gap_eV": 1.76, "gap_is_direct": true, "least_direct_gap_eV": 1.76, "density_g_per_cm3": 3.91, "volume_Å3_per_atom": 27.95, "magnetic_order": "none", "formation_energy_with_spin_orbit_eV_per_atom": -2.124, "band_gap_with_spin_orbit_eV": 1.52, "least_direct_gap_with_spin_orbit_eV": 1.52, "dimensions_of_bonding": 3, "is_polar": false, "nearest_neighbours_Å": {"Ca–S": 2.93, "Ca–Se": 2.97, "Ca–Te": 3.1}, "neighbours": {"Ca1": "1 S at 2.93 Å, 2 Se at 2.97 Å and 3 Te (2 at 3.10 and 1 at 3.14 Å) [CaSSe₂Te₃ octahedron, angles 87 to 93°]", "Ca2": "2 S at 2.94 Å, 1 Se at 2.97 Å and 3 Te (1 at 3.10 and 2 at 3.14 Å) [CaS₂SeTe₃ octahedron, angles 86 to 94°]", "Te1": "6 Ca at 3.14 Å", "Te2": "6 Ca at 3.10 Å", "Se": "6 Ca at 2.97 Å", "S": "6 Ca (2 at 2.93 and 4 at 2.94 Å)"}, "lowest_mixture_of_other_formulas": [{"formula": "CaTe", "space_group": "Fm-3m", "share_of_atoms": 0.5, "formation_energy_eV_per_atom": -1.927, "structure_is_from": "the Materials Project"}, {"formula": "CaS", "space_group": "Fm-3m", "share_of_atoms": 0.25, "formation_energy_eV_per_atom": -2.485, "structure_is_from": "the Materials Project"}, {"formula": "CaSe", "space_group": "Fm-3m", "share_of_atoms": 0.25, "formation_energy_eV_per_atom": -2.337, "structure_is_from": "the Materials Project"}], "energy_above_that_mixture_meV_per_atom": 40}, "notes_on_the_results": {"notes": ["Through its 3 Te, 2 Se and 1 S, Ca1 shares edges with 12 Ca, and corners with 6 Ca (Ca–S/Se/Te–Ca 180°). Through its 3 Te, 1 Se and 2 S, Ca2 shares edges with 12 Ca, and corners with 6 Ca (Ca–S/Se/Te–Ca 180°).", "The formation energy is relative to fcc Ca, trigonal Te, trigonal Se and orthorhombic S₈.", "No moments survive from a start with parallel spins.", "The band gap is direct, at Γ. The conduction bands are as low at the zone-boundary point k = (0.5, 0.5, −0.5), to within 0.01 eV. Here k is in the reciprocal axes of the conventional cell."]}, "run_times": {"relaxation_and_ground_state": ["The learned potential PET-MAD, first guess at the structure, which DFT may not use (8 atoms): 14 s on 4 vCPUs (AMD EPYC).", "r²SCAN+rVV10 single point, 3 runs (8 atoms): from 12 s (32 k-points) to 28 s (168 k-points) on 4 vCPUs (AMD EPYC), summing to 54 s.", "r²SCAN+rVV10 relaxation (8 atoms, 48 k-points, 5 steps): 25 s on 4 vCPUs (AMD EPYC).", "r²SCAN+rVV10 single point with band energies (8 atoms, 48 k-points, bands at 108 k-points): 9 s on 16 vCPUs (AMD EPYC).", "r²SCAN+rVV10 single point with band energies (8 atoms, 48 k-points, bands at 20 k-points): 13 s on 4 vCPUs (AMD EPYC).", "r²SCAN+rVV10+SOC single point with band energies, 2 runs (8 atoms, 32 k-points): 12 s (with a search for the band edges over many further k-points) and 14 s (bands at 13 k-points) on 16 vCPUs (AMD EPYC).", "Together these used 16 vCPU-minutes."]}}